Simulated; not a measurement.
{"formula": "Mn0.75Zr0.25Pt3", "space_group": "Pm-3m", "property": "random alloy", "of": {"alloy": "Mn1-xZrxPt3", "x": 0.25}, "method": {"name": "r²SCAN on a special quasirandom cell of 64 atoms, at 0 K and without the entropy of mixing", "program": "The DFT code, and icet 4.0 for the arrangement", "known_error": "We have no test on such alloys, and in our tests on eight alloys of two metals, the mixing energy missed the measured or fitted one by 17 meV per atom on average, and by 48 in Cu–Au."}, "notes": ["In our tests on metals, r²SCAN made strong magnets' moments 14% too large on average, and gave moments to many that have no magnetic order, which can also shift a mixing energy.", "The cell holds only 4 Zr atoms, so it is a rough stand-in for a random alloy.", "The distances are means over each shared site's 12 nearest atoms."], "structure": {"cell": {"a": 3.941}, "sites": [[{"Mn": 0.75, "Zr": 0.25}, "1a", 0, 0, 0], ["Pt", "3c", 0, 0.5, 0.5]], "relaxed_in": "r²SCAN", "starting_structure": "one between the relaxed MnPt3 and ZrPt3, both begun in the structure of MnPt3, which is a measured one from the Crystallography Open Database"}, "values": {"mixing_energy_meV_per_atom": -3.1, "interaction_parameter_eV_per_shared_site": -0.066, "formation_energy_eV_per_atom": -0.665, "net_spin_moment_μB_per_atom": 0.89, "mean_sizes_of_spin_moments_in_atomic_spheres_μB": {"Mn": 4.12, "Pt": 0.17}, "density_g_per_cm3": 17.61, "volume_Å3_per_atom": 15.31, "volume_above_vegards_law_percent": 0.3, "mean_nearest_neighbour_distances_Å": {"Mn–Pt": 2.78, "Zr–Pt": 2.81}}, "ground_state": {"method": "r²SCAN", "program": "dft", "energy_above_hull_meV_per_atom": 5}, "notes_on_the_results": {"notes": ["Among measured and predicted phases the hull is of MnPt3 (Pm-3m) and ZrMnPt6 (P4/mmm), and lies 8 meV per atom below the end members in this structure, from which the mixing energy is taken.", "The mixing energy takes the end members on the cell's own k-points, and would be −2.9 meV per atom with them on their usual meshes. In our tests on small cells of metals, the k-points left errors of up to 4 meV per atom in the mixing energy.", "The cell's spins were started in the ferromagnetic order that was found for MnPt3. No other start was tried, so a lower state may exist, and a real alloy's spins may be disordered. The mixing energy is taken from each end member's own lowest state, which for ZrPt3 has no moments.", "The structure is the supercell's average, in MnPt3's symmetry, and the atoms lie up to 0.04 Å from its sites. A learned potential took the relaxation's first steps, and DFT finished it.", "The formation energy is relative to antiferromagnetic δ-Mn (lower in r²SCAN than its usual form), ω-Zr (lower in r²SCAN than its usual form) and fcc Pt.", "Another structure of this formula, one built by analogy with a form of HfMn₃Pt₁₂, in space group P4/mmm, lies 1 meV per atom below the crystal, which counts as a tie, and has nearly the same volume."]}, "run_times": {"this_property": ["r²SCAN single point, 15 runs: from 4 s (4 atoms, 686 k-points, spin-polarised, light settings) to 65 s (8 atoms, 1,728 k-points, spin-polarised) on 4 vCPUs, summing to 3.2 min.", "r²SCAN single point (64 atoms, 5×5×5 k-mesh, spin-polarised): 8.1 min on 32 vCPUs (AMD EPYC).", "r²SCAN relaxation, 3 runs (4 atoms): from 4 s (686 k-points, spin-polarised, 4 steps) to 14 s (3,456 k-points, 5 steps) on 4 vCPUs (AMD EPYC), summing to 26 s.", "r²SCAN relaxation, 3 runs (spin-polarised): from 6 s (4 atoms, 3,456 k-points, 4 steps) to 10 min (64 atoms, 60 k-points, 4 steps) on 16 vCPUs (AMD EPYC), summing to 11 min.", "r²SCAN single point with band energies, 2 runs (4 atoms, bands at 140 k-points): 17 s (3,456 k-points, spin-polarised) and 17 s (686 k-points) on 4 vCPUs.", "r²SCAN single point with density of states (4 atoms, 2,916 k-points, spin-polarised): 9 s on 4 vCPUs (Intel Xeon 6975P-C).", "r²SCAN+SOC single point with density of states (4 atoms, 2,916 k-points): 4.8 min on 4 vCPUs (Intel Xeon 6975P-C).", "The learned potential PET-MAD, first guess at the structure, which DFT may not use (4 atoms): 8 s on 4 vCPUs (AMD EPYC).", "The learned potential PET-OMat, relaxations of the shaken end members, with the choice of their supercell (64 atoms): 26 s on 4 vCPUs (AMD EPYC).", "icet and the learned potential PET-OMat, search for a special quasirandom structure, and its relaxation to start DFT from (64 atoms): 26 s on 4 vCPUs (AMD EPYC).", "Together these used 7.9 vCPU-hours.", "Of these, the runs added for a random alloy's supercell (methods run: r²SCAN, a learned potential) used 7.5 vCPU-hours.", "A calculation may also rest on runs that weren't added for it.", "Its runs, timed or not, include those on its pure end members."]}}